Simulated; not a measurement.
{"formula": "FeB4", "space_group": "Pnnm", "property": "a calculation that gave no result", "of": {"calculation": "the phonons' Boltzmann equation", "settings": {"functional": "r2SCAN", "temperature": 300, "grain": 100}}, "method": {"name": "the phonons' Boltzmann equation, for the crystal as relaxed in r²SCAN", "program": "dft"}, "notes": ["The remaining notes are on the crystal's structure and ground state.", "The measured crystal that matches it was made under high pressure, and may be only metastable at normal pressure.", "r²SCAN puts the magnetic metals Cr, Fe and Co too low in energy beside many of their compounds, so one that has been made can seem unstable, most of all where that element is among its competing phases."], "caution": "The crystal's structure or ground state is in some doubt; see the notes after the results.", "structure": {"cell": {"a": 4.515, "b": 5.251, "c": 2.997}, "sites": [["Fe", "2a", 0, 0, 0], ["B", "4g", 0.1618, 0.3731, 0], ["B", "4g", 0.2478, 0.6874, 0]], "relaxed_in": "r²SCAN", "starting_structure": "a measured one from the Crystallography Open Database"}, "ground_state": {"method": "r²SCAN", "program": "dft", "energy_above_hull_meV_per_atom": 14, "magnetic_order": "ferromagnetic", "kind_of_order_is_decided_in_this_method": false}, "notes_on_the_results": {"notes": ["The conductivity isn't settled, since in 2 of the first 2 pairs of displaced supercells the electrons settled with other magnetic moments than the crystal's at rest. The supercells have other k-points and another smearing than the ground state, which can change a metal's moments too.", "The remaining notes are on the crystal's structure and ground state.", "The magnetic order is undecided, since the lowest states are too close to rank with confidence. DFT often gives a metal weak moments that the real one lacks, so this one's may not be real."]}, "run_times": {"this_calculation": ["Drawing of randomly displaced supercells: 2 s on 4 vCPUs (AMD EPYC).", "r²SCAN single point, 4 runs (spin-polarised): from 71 s (30 atoms, 80 k-points) to 3.9 min (50 atoms, 4×4×4 k-mesh) on 16 vCPUs (AMD EPYC), summing to 9.8 min.", "Together these used 2.6 vCPU-hours."]}}